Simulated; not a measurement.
{"formula": "Tl2MoF5", "space_group": "C2/c", "property": "Bader charges", "method": {"name": "r²SCAN+U (U = 2.7 eV on Mo), with Bader's analysis of the density", "program": "our DFT code", "known_error": "In our tests on over 100 crystals, our DFT code's and VASP's mean charges of an element differed by 0.01 e in the median, and by about 0.3 e at most, in perchlorates, where our DFT code's match a calculation with all the electrons."}, "notes": ["A Bader charge is not an oxidation state: in a salt it's usually smaller, and in an alloy it also counts how the atoms share the space.", "Our own script averages the atoms' charges, and gives any maximum of the density on a bond between two like atoms of a non-metal or metalloid to those atoms.", "The values leave out spin–orbit coupling.", "The remaining notes are on the crystal's structure and ground state.", "The gap in r²SCAN+U may be too narrow, but a U on Mo or W can also open a gap in a crystal that is really a metal.", "r²SCAN+U can choose the wrong magnetic order, or give one to a crystal that really has none."], "values": {"mean_charges_e": {"Tl": 0.88, "Mo": 2.17, "F": -0.79}, "mean_basin_volumes_Å3": {"Tl": 28.9, "Mo": 12.9, "F": 14.8}}, "structure": {"cell": {"a": 13.718, "b": 6.292, "c": 7.952, "beta": 122.54}, "sites": [["Tl", "8f", 0.1633, 0.4958, 0.4853], ["Mo", "4a", 0, 0, 0], ["F", "4e", 0, 0.8892, 0.25], ["F", "8f", 0.0501, 0.2975, 0.1229], ["F", "8f", 0.1669, 0.1078, 0.6249]], "relaxed_in": "r²SCAN+U (U = 2.7 eV on Mo)", "starting_structure": "a calculated one from the Alexandria database"}, "ground_state": {"method": "r²SCAN+U", "program": "our DFT code", "energy_above_hull_meV_per_atom": 0, "magnetic_order": "antiferromagnetic"}, "run_times": {"this_property": ["Our DFT code, r²SCAN+U single point with Bader charges (16 atoms, 144 k-points, spin-polarised): 68 s on 16 vCPUs (Intel Xeon)."]}}